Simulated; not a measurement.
{"formula": "CsAu(IO3)4", "space_group": "C2", "property": "elastic stiffness", "method": {"name": "r²SCAN, from the stresses under strains of about 1% with the atoms relaxed, at 0 K", "program": "dft", "known_error": "In our tests of r²SCAN on semiconductors and insulators without moments, the bulk modulus was typically 6% from the measured one (167 crystals), and the shear modulus 4%, mostly too high (57)."}, "notes": ["The constants are the independent ones, in Voigt's notation, with x along a and y in the plane of a and b.", "The first three moduli are a polycrystal's, as Hill's means of Reuss's and Voigt's bounds, and they give the sound speeds and the Debye temperature. The hydrostatic bulk modulus is a single crystal's, in the limit of zero pressure. The minimum conductivity is Cahill's estimate of what vibrations alone would carry in the same solid fully disordered, at high temperature, and isn't the crystal's.", "An elastically stable crystal can still have unstable vibrations.", "The values leave out spin–orbit coupling.", "The remaining notes are on the crystal's structure and ground state.", "In our tests on compounds of Rh, Ir, Pd, Pt or Au with oxygen or a halogen, the gap in r²SCAN was typically 30 to 50% narrower than HSE06's, which may itself be too wide."], "caution": "The crystal's structure or ground state is in some doubt; see the notes after the results.", "structure": {"cell": {"a": 13.882, "b": 5.673, "c": 8.477, "beta": 108.63}, "sites": [["Cs", "2a", 0, -0.0013, 0], ["Au", "2b", 0, 0.8193, 0.5], ["I", "4c", 0.155, 0.5262, 0.349], ["I", "4c", 0.1788, 0.5765, 0.8308], ["O", "4c", 0.0334, 0.455, 0.2042], ["O", "4c", 0.0986, 0.8389, 0.7283], ["O", "4c", 0.1184, 0.8257, 0.4139], ["O", "4c", 0.1517, 0.3624, 0.5292], ["O", "4c", 0.202, 0.699, 0.0361], ["O", "4c", 0.2069, 0.1661, 0.2076]], "relaxed_in": "r²SCAN", "starting_structure": "a measured one from the Crystallography Open Database"}, "values": {"bulk_modulus_GPa": 18.7, "shear_modulus_GPa": 12.5, "young_modulus_GPa": 30.6, "poisson_ratio": 0.23, "elastically_stable": true, "elastic_constants_GPa": {"C11": 42.8, "C12": 8.9, "C13": 9.4, "C22": 23.0, "C23": 14.3, "C33": 46.4, "C44": 12.8, "C55": 18.9, "C66": 11.0, "C15": 0.4, "C25": -4.8, "C35": 7.8, "C46": -0.4}, "density_g_per_cm3": 5.4, "hydrostatic_bulk_modulus_GPa": 17.8, "bulk_modulus_bounds_GPa": [17.8, 19.7], "shear_modulus_bounds_GPa": [11.1, 13.8], "universal_anisotropy_index": 1.3, "bulk_over_shear_modulus": 1.5, "young_moduli_along_x_y_z_GPa": [38.9, 14.9, 30.9], "linear_compressibilities_along_x_y_z_per_TPa": [14.6, 34.7, 6.97], "longitudinal_sound_speed_km_per_s": 2.56, "transverse_sound_speed_km_per_s": 1.52, "mean_sound_speed_km_per_s": 1.68, "debye_temperature_K": 193, "minimum_lattice_thermal_conductivity_W_per_m_K": 0.46}, "ground_state": {"method": "r²SCAN", "program": "dft", "energy_above_hull_meV_per_atom": 5, "magnetic_order": "none"}, "notes_on_the_results": {"notes": ["The remaining notes are on the crystal's structure and ground state.", "The crystal lies 5 meV per atom above another structure of this formula, a measured one (COD 4336344) in space group P-1."]}, "run_times": {"this_property": ["r²SCAN relaxation in a fixed cell for the elastic constants, 9 runs (18 atoms, 60 k-points): from 26 s to 47 s (both of those: 7 steps) on 16 vCPUs (AMD EPYC), summing to 5.6 min."]}}